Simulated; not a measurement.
{"formula": "Cu2NiIrO6", "space_group": "R3", "property": "band gap", "method": {"name": "HSE06, without phonons or spin–orbit coupling", "program": "dft", "known_error": "In our tests on 44 magnetic insulators of 3d metals, HSE06 missed the measured gap, mostly an edge of absorption, by 0.7 eV on average, and was usually too wide."}, "notes": ["HSE06's band edges were sought on its k-mesh, at points where the ground state's bands lie at or near their edges, and where its own levels pointed to a narrower gap. So a place that symmetry doesn't fix is usually taken from those bands, and is only rough.", "HSE06 with spin–orbit coupling isn't set up here for magnets.", "Spin–orbit coupling, which is left out, may change this gap.", "An atomic sphere holds only a third to three quarters of a 4d or 5d ion's spin.", "Coordinates of k are in the reciprocal axes of the conventional cell.", "The remaining notes are on the crystal's structure and ground state.", "r²SCAN binds monovalent Cu in oxides too weakly against divalent Cu and the metal, by about 0.1 eV for each Cu atom in our test against measurement. So it makes Cu₂O unstable against CuO and Cu, though the real one is stable.", "The magnetic orders were compared without spin–orbit coupling, which is strong on Ir, and can change which is lowest.", "r²SCAN+U can choose the wrong magnetic order, or give one to a crystal that really has none."], "caution": "Some of these results are doubtful; see the notes after them.", "values": {"band_gap_eV": 0.71, "gap_type": "direct", "valence_top_at": "near k = (0.19, 0.24, 0.47)", "conduction_bottom_at": "near k = (0.19, 0.24, 0.47)", "least_direct_gap_eV": 0.71, "band_gap_with_spin_orbit_eV": null, "sizes_of_the_largest_moments_within_atomic_spheres_μB": {"Ni": 1.68, "Cu": 1.0, "Ir": 0.6}}, "structure": {"cell": {"a": 5.045, "c": 13.563}, "sites": [["Cu", "3a", 0, 0, 0], ["Cu", "3a", 0, 0, 0.49], ["Ni", "3a", 0, 0, 0.2004], ["Ir", "3a", 0, 0, 0.6913], ["O", "9b", 0.0066, 0.3051, 0.5983], ["O", "9b", 0.0273, 0.6757, 0.7611]], "relaxed_in": "r²SCAN+U (U = 2.4 eV on Ni)", "starting_structure": "a calculated one from the Alexandria database"}, "ground_state": {"method": "r²SCAN+U", "program": "dft", "energy_above_hull_meV_per_atom": 73, "band_gap_eV": 0.0, "band_gap_with_spin_orbit_eV": 0.0, "magnetic_order": "ferrimagnetic"}, "notes_on_the_results": {"notes": ["Both edges belong to the majority spin.", "HSE06 can hold up moments and open a false gap in a compound of a 4d or 5d metal that is really a metal, as many ruthenates and molybdates are.", "The structure was relaxed as a metal's, since r²SCAN+U leaves it no gap.", "The remaining notes are on the crystal's structure and ground state.", "The crystal comes out as a metal with its U, which suits insulators: a U favours moments, and an order of charges or orbitals that would open a gap can be missed."]}, "run_times": {"this_property": ["HSE06 single point with band energies, 4 runs (10 atoms, 196 k-points, spin-polarised): from 86 s (bands at 15 k-points) to 2.0 min (bands at 14 k-points) on 16 vCPUs (AMD EPYC), summing to 6.6 min.", "PBEsol+U single point, 7 runs (10 atoms, 3×3×3 k-mesh, spin-polarised): 7 to 11 s each on 4 vCPUs (AMD EPYC), summing to 64 s.", "PBEsol+U search for the lowest filling of the orbitals (10 atoms, 3×3×3 k-mesh, spin-polarised, light settings): 26 s on 4 vCPUs (AMD EPYC).", "Together these used 1.9 vCPU-hours."]}}